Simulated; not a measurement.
{"material": "amorphous Ge₃₁Ga₁₁Se₄₈Te₁₀", "family": "selector and phase-change alloys", "design": {"base": "Se", "second": "Te", "second_percent": 10, "third": "Ge", "third_percent": 31, "fourth": "Ga", "fourth_percent": 11}, "nominal_atomic_percent": {"Ga": 11.0, "Ge": 31.0, "Se": 48.0, "Te": 10.0}, "method": "One cell of this glass, which learned potentials quenched from the melt and DFT then relaxed. One cell's values scatter about the glass's. The melts were cooled under a load, which was chosen to bring six trial glasses near their measured densities. So fast a quench leaves more disorder than a real glass has, and the composition may really crystallise or unmix. VASP then calculated the cells in r²SCAN+rVV10 at one k-point, without spin. A cell counts as relaxed if no force is over 0.15 eV/Å. A learned potential proposes how the ions follow a strain or a field, and directions in which it slides are pinned. That can leave one cell's modulus a fifth too high. The moduli are Voigt's averages, an upper bound. Neighbours are counted within 0.4 Å of the sum of their covalent radii but not across four-membered rings, and their means are over the atoms. The mean bond length averages each kind of bond's median. The formation energy is from the elements' crystals and molecules, whose runs had their own cutoff and k-meshes, with no correction. The electrons' responses are plain r²SCAN's. The spectrum is of independent electrons on a finer mesh, with the empty bands raised by HSE06's shift. Tauc's line is fitted where α is 100,000 to 400,000 per cm. The index is at 1550 nm, from that spectrum alone. The index leaves out the defects' absorption, below the Tauc gap or under 0.25 eV in r²SCAN. A nearly gapless cell's index can be a fifth from the others'.", "check_against_measurements": {"summary": "Against measurements on chalcogenide films and glasses, this method's mean error, and its root-mean-square error in a change, were: density 3% low and 4% (32 cases, and 1 with no value); Young's modulus 14% low and 20% (32 cases); index 7% high and 11% (18 cases); dielectric constant κ 4% high and 24% (8 cases, and 2 with no value); Tauc gap 22% low and 29% (27 cases). Over amorphous materials of all sorts, they were 1% high and 2% for 50 bond lengths, and 1% high and 13% for 53 coordination numbers. Between like materials the Tauc gap did no better than predicting no change. There were too few cases to judge dielectric constant κ. No formation energy or thermal conductivity was compared.", "properties": {"density": {"bar": "met", "least_change_taken_as_resolved": "10%"}, "Young's modulus": {"bar": "missed, with an error in a change of 20%, against a bar of 13% and 44% for predicting no change", "least_change_taken_as_resolved": "22%"}, "refractive index": {"bar": "missed, with an error in a change of 11%, against a bar of 3.5% and 22% for predicting no change", "least_change_taken_as_resolved": "13%"}, "mean bond length": {"bar": "missed, with an error in a change of 2.7% among films, against a bar of 2% and 22% for predicting no change", "least_change_taken_as_resolved": "4%"}, "mean coordination number": {"bar": "missed, with an error in a change of 13% (15% among films), against a bar of 10% and 69% for predicting no change", "least_change_taken_as_resolved": "17%"}}, "failed": {"Tauc gap, between like materials": "an error in a change of 29%, against a bar of 9% and 24% for predicting no change"}}, "atoms_in_the_cell": {"Ga": 10, "Ge": 30, "Se": 47, "Te": 10}, "density_g_per_cm3": 4.708, "youngs_modulus_gpa": 27.518, "mean_coordination": 2.866, "mean_bond_length_angstrom": 2.478, "formation_energy_ev_per_atom": -0.247, "static_dielectric_constant": 14.593, "refractive_index": 2.929, "tauc_gap_ev": 1.206, "bulk_modulus_gpa": 18.592, "shear_modulus_gpa": 10.978, "electronic_dielectric_constant": 8.08, "hse06_gap_between_levels_at_gamma_ev": 1.341, "failures": [], "structure_from_the_learned_potential": {"cubic_cell_side_angstrom": 13.99, "positions_angstrom": {"Ga": [[2.271, 10.99, 11.387], [5.466, 6.978, 2.581], [10.053, 8.088, 13.461], [8.501, 1.763, 0.312], [1.552, 4.076, 13.845], [2.754, 7.453, 9.992], [0.394, 5.112, 6.27], [1.159, 1.175, 0.499], [11.408, 11.12, 9.153], [4.152, 5.192, 11.625]], "Ge": [[4.334, 3.935, 2.005], [10.907, 0.54, 3.025], [1.976, 12.339, 8.313], [6.764, 4.691, 6.593], [10.11, 4.127, 6.663], [6.037, 7.421, 10.126], [6.407, 0.822, 11.428], [3.971, 11.433, 4.18], [3.476, 0.264, 11.826], [11.963, 2.457, 6.314], [4.427, 13.106, 8.895], [1.799, 12.056, 0.821], [12.842, 6.817, 1.013], [10.081, 3.904, 10.833], [6.014, 10.523, 2.955], [7.937, 11.827, 9.068], [1.535, 8.202, 5.532], [8.485, 8.977, 1.875], [10.573, 7.778, 7.459], [12.98, 13.107, 6.506], [6.789, 13.971, 3.11], [8.931, 8.506, 10.101], [13.386, 7.965, 4.291], [13.178, 6.227, 11.603], [3.182, 6.521, 4.632], [12.226, 2.332, 13.24], [0.505, 13.718, 3.638], [10.173, 13.778, 11.573], [7.787, 3.951, 3.289], [4.417, 4.945, 8.219]], "Se": [[0.694, 7.181, 7.484], [11.361, 8.69, 9.611], [6.58, 12.241, 1.483], [2.32, 5.044, 10.023], [8.404, 0.079, 9.931], [13.216, 5.61, 4.183], [9.365, 10.282, 0.178], [13.691, 13.245, 0.846], [9.485, 13.631, 13.806], [4.269, 7.589, 11.988], [4.581, 12.017, 11.153], [1.327, 9.327, 9.963], [12.698, 2.046, 4.118], [13.404, 11.192, 7.826], [8.341, 3.18, 7.852], [9.678, 11.444, 7.572], [3.145, 6.367, 2.196], [2.173, 10.122, 13.62], [0.621, 2.378, 12.378], [6.364, 1.646, 1.464], [8.212, 7.881, 7.931], [11.497, 11.853, 11.407], [11.488, 4.686, 12.846], [6.026, 8.845, 1.169], [11.456, 5.654, 7.933], [11.491, 1.673, 10.9], [7.843, 10.42, 10.966], [1.846, 11.239, 3.086], [5.215, 1.388, 9.331], [6.092, 4.923, 10.225], [9.659, 6.971, 1.619], [5.426, 7.342, 4.904], [11.182, 0.455, 7.318], [12.53, 12.365, 4.295], [0.975, 6.331, 13.418], [6.621, 5.163, 1.511], [6.087, 3.157, 4.722], [3.932, 3.619, 13.418], [6.127, 11.947, 7.618], [4.382, 7.457, 8.159], [8.032, 9.798, 4.061], [8.741, 6.911, 11.807], [1.198, 3.037, 1.972], [12.378, 8.251, 12.931], [13.407, 8.913, 2.162], [3.27, 13.885, 0.434], [13.636, 3.329, 7.714]], "Te": [[9.944, 3.096, 2.041], [1.33, 0.27, 6.518], [1.071, 13.267, 10.853], [8.909, 5.741, 4.945], [8.807, 0.092, 4.733], [3.109, 10.197, 6.323], [2.772, 4.188, 5.616], [11.262, 9.105, 5.364], [4.611, 13.915, 4.624], [7.824, 3.13, 12.249]]}}, "structure_relaxed_by_dft": {"cubic_cell_side_angstrom": 14.05, "positions_angstrom": {"Ga": [[2.261, 11.054, 11.429], [5.444, 7.004, 2.513], [10.094, 8.112, 13.543], [8.607, 1.788, 0.347], [1.56, 4.125, 13.875], [2.759, 7.502, 9.989], [0.379, 5.128, 6.311], [1.173, 1.2, 0.487], [11.439, 11.179, 9.147], [4.212, 5.307, 11.701]], "Ge": [[4.27, 3.943, 2.025], [11.025, 0.47, 3.04], [2.044, 12.351, 8.394], [6.766, 4.616, 6.672], [10.156, 4.151, 6.636], [6.043, 7.478, 10.057], [6.514, 0.814, 11.518], [4.001, 11.432, 4.183], [3.446, 0.308, 11.881], [12.013, 2.483, 6.322], [4.415, 13.304, 8.977], [1.838, 12.119, 0.83], [12.921, 6.823, 0.994], [10.119, 3.911, 10.841], [6.001, 10.544, 2.908], [7.958, 11.92, 9.132], [1.552, 8.202, 5.557], [8.502, 8.982, 1.873], [10.595, 7.809, 7.471], [13.045, 13.201, 6.557], [6.888, 13.994, 3.095], [9.005, 8.6, 10.183], [13.443, 7.988, 4.326], [13.201, 6.246, 11.629], [3.194, 6.509, 4.65], [12.265, 2.355, 13.312], [0.616, 13.8, 3.705], [10.246, 13.836, 11.59], [7.786, 3.98, 3.292], [4.33, 4.804, 8.344]], "Se": [[0.668, 7.204, 7.522], [11.407, 8.728, 9.633], [6.666, 12.267, 1.468], [2.299, 5.1, 10.179], [8.481, 0.119, 9.94], [13.199, 5.624, 4.261], [9.428, 10.316, 0.22], [13.792, 13.309, 0.852], [9.646, 13.739, 13.857], [4.318, 7.714, 11.977], [4.561, 12.121, 11.21], [1.312, 9.363, 10.02], [12.762, 2.022, 4.141], [13.437, 11.235, 7.814], [8.436, 3.142, 7.864], [9.66, 11.484, 7.601], [3.115, 6.367, 2.192], [2.232, 10.194, 13.673], [0.626, 2.402, 12.43], [6.447, 1.638, 1.475], [8.234, 7.966, 8.03], [11.541, 11.894, 11.416], [11.508, 4.708, 12.878], [6.032, 8.889, 1.11], [11.46, 5.684, 7.984], [11.578, 1.684, 10.958], [7.9, 10.518, 11.047], [1.861, 11.285, 3.093], [5.322, 1.49, 9.446], [6.152, 4.992, 10.294], [9.67, 6.981, 1.64], [5.443, 7.352, 4.845], [11.225, 0.483, 7.354], [12.638, 12.473, 4.311], [0.957, 6.377, 13.442], [6.603, 5.156, 1.504], [6.166, 3.089, 4.738], [3.959, 3.709, 13.494], [6.096, 12.043, 7.732], [4.346, 7.353, 8.126], [7.969, 9.765, 4.062], [8.763, 6.974, 11.86], [1.184, 3.083, 1.949], [12.419, 8.271, 12.994], [13.508, 8.903, 2.174], [3.3, 13.971, 0.445], [13.676, 3.331, 7.755]], "Te": [[9.985, 3.132, 2.125], [1.368, 0.254, 6.599], [1.033, 13.332, 10.913], [8.76, 5.789, 5.048], [8.907, 0.009, 4.728], [3.121, 10.22, 6.339], [2.759, 4.167, 5.598], [11.305, 9.14, 5.376], [4.691, 13.914, 4.59], [7.873, 3.124, 12.326]]}}, "run_times": ["melt and quench on a learned NEP in LAMMPS, and an anneal on PET-MAD-S 1.6, 6 runs (97 to 103 atoms): 1,132 to 1,265 s each on 4 vCPUs (AMD EPYC).", "r²SCAN+rVV10 relaxation in VASP, 6 runs (97 to 103 atoms): 318 to 3,402 s each on 16 vCPUs (AMD EPYC, Intel Xeon).", "r²SCAN response to a field in VASP, 4 runs (97 to 103 atoms): 1,130 to 2,226 s each on 16 vCPUs (AMD EPYC, Intel Xeon).", "r²SCAN+rVV10 force constants in VASP, 4 runs (97 to 103 atoms): 380 to 589 s each on 16 vCPUs (AMD EPYC, Intel Xeon).", "r²SCAN+rVV10 elastic constants in VASP, 6 runs (97 to 103 atoms): 612 to 1,165 s each on 16 vCPUs (AMD EPYC, Intel Xeon).", "HSE06 levels in VASP, 4 runs (97 to 103 atoms): 114 to 309 s each on 16 vCPUs (AMD EPYC, Intel Xeon).", "r²SCAN optical spectrum in VASP, 4 runs (97 to 103 atoms): 340 to 457 s each on 16 vCPUs (AMD EPYC, Intel Xeon)."]}